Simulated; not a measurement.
{"formula": "SrTiO3", "space_group": "R-3c", "property": "refractive index and optical absorption", "method": {"name": "r²SCAN by independent particles, moved to HSE06's gap, without excitons, local fields, phonons or spin–orbit coupling", "program": "dft", "known_error": "In our tests on 54 crystals with direct gaps over 1.2 eV, it missed the refractive index measured below the gap by 3% on average, while Abbe numbers were about a quarter too high, and absorption near the edge was often only half the measured."}, "notes": ["The onsets share the error of HSE06's gap. In our tests on 25 oxides of early transition metals to which it gave 2 to 4 eV, HSE06 missed the measured gap, mostly an edge of absorption, by 0.4 eV on average, and was usually too wide.", "The remaining notes are on the crystal's structure and ground state.", "The gap in r²SCAN is typically 20 to 30% too narrow, by our tests."], "structure": {"cell": {"a": 5.526, "c": 13.518}, "sites": [["Sr", "6a", 0, 0, 0.25], ["Ti", "6b", 0, 0, 0], ["O", "18e", 0.4815, 0, 0.25]], "relaxed_in": "r²SCAN", "starting_structure": "a calculated one from the Open Quantum Materials Database"}, "values": {"refractive_index_at_long_wavelengths": 2.23, "electronic_permittivity": 4.97, "refractive_index_at_589_nm": 2.32, "birefringence_at_long_wavelengths": 0.003, "birefringence_at_589_nm": 0.003, "abbe_number": 18, "onset_of_direct_absorption_at_1_per_μm_eV": 3.73, "onset_above_band_gap_eV": 0.32, "onset_of_direct_absorption_at_10_per_μm_eV": 4.05, "direct_absorption_at_589_nm_per_μm": 0, "efficiency_of_an_ideal_solar_cell_0.5_μm_thick_by_direct_absorption_percent": 0.5}, "measured": ["The measured electronic permittivity is 5.1, for light of 0.9 eV, at 300 K, by ellipsometry, on a single crystal, for the crystal whose published structure has space group Pm-3m (Rössle et al., arXiv:1309.1245, 2013).", "The measured refractive index is 2.264, for light of 2,000 nm, by minimum deviation in a prism, on a single crystal, for the crystal whose published structure has space group Pm-3m (Bond, Journal of Applied Physics, 1965).", "An index that is measured with visible or near-infrared light lies above its long-wavelength limit, and the more so the nearer the light is to the gap.", "Measured on SrTiO3 (Pm-3m): electronic permittivity 6.2 (square of refractive index).", "Measured on SrTiO3 (perovskite, Pm-3m): electronic permittivity 5.2.", "Measured on SrTiO3 (cubic perovskite, Pm-3m): electronic permittivity 5.1 (single crystal, ellipsometry).", "Measured on SrTiO3 (phase not stated): refractive index 2.38 (4.2 to 300 K).", "Measured on SrTiO3 (Pm-3m): refractive index 2.49 (average index, visible).", "Measured on SrTiO3 (cubic, Pm-3m): refractive index 2.41 (298 K).", "Measured on SrTiO3 (phase not stated): size of the birefringence 0.001 (single crystal, 99% 18O-substituted, ferroelectric, approximate low-temperature maximum, zero field, rotating analyzer).", "Measured on SrTiO3 (phase not stated): size of the birefringence 0.0024 (single crystal, fully 18O-substituted, approximate low-temperature maximum, under 1.40 kV/cm along [110], rotating analyzer)."], "ground_state": {"method": "r²SCAN", "program": "dft", "energy_above_hull_meV_per_atom": 0, "magnetic_order": "none"}, "notes_on_the_results": {"notes": ["Every transition is moved up by 1.08 eV, which makes the least direct gap 3.40 eV, as in HSE06. That is also its band gap.", "The transition across r²SCAN's least direct gap, at Γ, is forbidden or nearly so: its Kane energy 2|p|²/m is under 0.01 eV. The first transition at that point whose mean Kane energy is 1 eV or more lies 0.32 eV higher.", "Direct absorption that is under 1 per μm, but can still matter in a thick piece, begins at the least direct gap of 3.40 eV.", "Up to 10 eV, the mean ε₂, smoothed, has a peak of 8.6 at 5.8 eV."]}, "run_times": {"this_property": ["HSE06 single point (10 atoms, 4×4×4 k-mesh): 8 s on 16 vCPUs (AMD EPYC).", "r²SCAN single point with independent-particle optics, 2 runs (10 atoms, 5×5×5 k-mesh): 5 s (1 k-point for the optics, 35 empty bands) and 91 s (48 empty bands) on 4 vCPUs (AMD EPYC).", "Together these used 8.5 vCPU-minutes."]}}